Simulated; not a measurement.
{"formula": "Ag2SiF8", "space_group": "C2/m", "property": "band gap and magnetic moments under pressure", "method": {"name": "r²SCAN, from cells of slightly less and more volume with the shape and atoms relaxed, at 0 K", "program": "dft", "known_error": "In our tests of r²SCAN on nine mostly stiff crystals without moments, the gap's dE/d ln V was on average 1.0 eV from the measured one and its dE/dP 7 meV per GPa, though a soft crystal's error per GPa can be many times that, and those tests say nothing of a magnet's slopes."}, "notes": ["The remaining notes are on the crystal's structure and ground state.", "r²SCAN can choose the wrong magnetic order, or give one to a crystal that really has none."], "caution": "Some of these results are doubtful; see the notes after them.", "structure": {"cell": {"a": 8.757, "b": 6.974, "c": 4.58, "beta": 92.4}, "sites": [["Ag", "4i", 0.3584, 0, 0.7468], ["Si", "2a", 0, 0, 0], ["F", "4i", 0.1208, 0, 0.7121], ["F", "4i", 0.4088, 0, 0.2575], ["F", "8j", 0.1095, 0.1689, 0.1657]], "relaxed_in": "r²SCAN", "starting_structure": "a calculated one from the Alexandria database"}, "values": {"gap_slope_with_pressure_meV_per_GPa": -17.3, "gap_slope_with_log_volume_eV": 0.83, "least_direct_gap_slope_with_log_volume_eV": 0.9, "log_moment_slope_with_log_volume": 0.28, "hydrostatic_bulk_modulus_GPa": 48.1}, "ground_state": {"method": "r²SCAN", "program": "dft", "energy_above_hull_meV_per_atom": 42, "band_gap_eV": 0.75, "magnetic_order": "antiferromagnetic"}, "notes_on_the_results": {"notes": ["With 2% less and more volume (steps of 0.02 in ln V), and the shape and atoms relaxed, in the same magnetic order, the pressure changes by +1.03 and −0.89 GPa, which is a bulk modulus of 48.1 GPa. Each 1% of volume changes a by 0.36%, b by 0.20% and c by 0.41%, and the angles too.", "The r²SCAN gap changes by −16 meV when squeezed and by +17 meV when stretched, so dE/d ln V is 0.83 eV and dE/dP is −17.3 meV per GPa.", "The least direct gap changes by −17 meV when squeezed and by +18 meV when stretched, so its dE/d ln V is 0.90 eV and its dE/dP is −18.6 meV per GPa.", "The integral of the spin density's size, which is 0.16 μB per atom, changes by −0.56% when squeezed and by +0.55% when stretched, so d ln m/d ln V is 0.28.", "A slope of under 1 eV in the volume is within the method's error, so even its sign is unsure.", "The remaining notes are on the crystal's structure and ground state.", "Without a U, the gap in r²SCAN of a compound with moments on an open d shell can be several times too narrow."]}, "run_times": {"this_property": ["r²SCAN relaxation in a fixed cell, 9 runs (22 atoms, 144 k-points, spin-polarised): from 21 s (2 steps) to 52 s (6 steps) on 16 vCPUs (AMD EPYC), summing to 4.7 min.", "r²SCAN single point with band energies, 3 runs (22 atoms, 144 k-points, spin-polarised): from 17 s (bands at 26 k-points) to 28 s (bands at 62 k-points) on 16 vCPUs (AMD EPYC), summing to 70 s.", "Together these used 94 vCPU-minutes."]}}